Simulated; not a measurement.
{"material": "amorphous SiO₂/largely crystalline HfO₂ with an oxide layer of 50% Dy and 50% V", "family": "dipole layers between amorphous silica and largely crystalline hafnia", "design": {"dopant": "Dy", "codopant": "V", "share": 50}, "added_cations_1e14_per_cm2": {"Dy": 3.63, "V": 3.63}, "method": "Learned potentials made this structure. NEP89 quenched the two films, and PET-MAD relaxed them, and then, with every mass set to 25 u, melted the middle of the stack at 5000 K, held it at 3200 K for 4.5 ps, cooled it to 1400 K in 9 ps and then to 100 K, and relaxed it. r²SCAN in our DFT code at 500 eV (PAW, Γ point, dipole correction) then relaxed it for up to 12 steps, towards 0.12 eV/Å. Atoms tagged 0 stayed where the potentials put them, and those tagged 2 moved as one body. The undoped stacks' and crystalline oxides' values were calculated beforehand in our DFT code, with the same PAW files. A threshold shift is the vacuum step of a blank, which is the same stack with a layer of HfO₂, less this stack's. The learned potential is poor for open 4f shells, so it melted Y in place of Dy, and only the DFT relaxation tells the two apart. There Dy is trivalent, with its 4f electrons held in the core, so their levels are left out of the gap.", "check_against_measurements": "This method missed its check: for six elements, differences between mean shifts were 0.32 V off, where 0.25 was allowed and predicting no change gives 0.44. That supports a large change's direction, and not its size. The other quantities are unchecked. Measured with Dy alone, in other stacks: about −0.25 V from a 1 nm cap, of which an unknown share reached the interface (Van Elshocht et al., Journal of Vacuum Science and Technology B 27, 209, 2009). No measured shift was compared for V.", "limits": "There is no silicon channel, gate metal or fixed charge, and the layer was put at the interface by hand. The potentials have no explicit long-range electrostatics. PET-MAD's energies favour large dipoles more than r²SCAN's do, so it probably exaggerates differences between layers. The slab's free faces can set its gap. The melt's height is fixed by an assumed volume for each oxide, which the added thickness mostly repeats.", "note": "This is one small glass. Its step scatters from glass to glass by 0.6 to 1.2 V, depending on the layer, so only the mean of many is a prediction. A state's shares are as our DFT code divides it among the atoms, and another division would give other shares.", "caution": "Some of these results are doubtful; see the notes after them.", "zero_of_the_shifts": "The blank only adds HfO₂ to HfO₂, which should shift nothing, yet its vacuum step lies 0.26 ± 0.05 V from that of the stack with no layer, for an unknown cause. So the zero of these shifts is unsure by about that much, and those from the blank were mostly more negative than the measured ones.", "threshold_shift_of_all_cells_V": {"mean": -0.297, "standard_error": 0.083, "cells": 126, "mean_from_the_stack_with_no_layer": -0.037}, "r2SCAN": {"vacuum_step_hafnia_less_silica_eV": -1.746, "slab_gap_eV": 1.687, "highest_filled_state_shares": {"O": 0.94, "Si": 0.02, "Hf": 0.02, "Dy": 0.01, "V": 0.0}, "lowest_empty_state_shares": {"O": 0.26, "Si": 0.01, "Hf": 0.0, "Dy": 0.0, "V": 0.72}, "threshold_shift_V": 0.407, "largest_force_left_eV_per_angstrom": 1.539, "dopants": {"Dy": {"effective_coordination_number": 6.15, "oxygen_bond_angstrom": 2.335, "share_of_its_oxygens_on_Si": 0.24, "share_of_its_oxygens_on_Hf": 0.62}, "V": {"effective_coordination_number": 4.2, "oxygen_bond_angstrom": 1.754, "share_of_its_oxygens_on_Si": 0.18, "share_of_its_oxygens_on_Hf": 0.47}}, "Si_O_Si_bridges": 43, "oxygens_on_one_Si": 10, "O_O_bonds": 0}, "structure_from_the_learned_potentials": {"cell_angstrom": [10.5, 10.5, 30.0], "elements": "O Si O O O O Si O O O Si O O O Si O O Si O Si O Si O O O Si O Si Si O Si Si O O O O Si O O O O O Si O O O O O Si Si Si Si O O O O O O O O Si O O Si Si Si O O Si O Si O Hf O O O Hf Hf Hf O O O Hf Hf O O O Hf Hf O O Hf O O O O Hf O O Hf Hf Hf O O O O O O Hf O Hf O O O O O Hf O Hf Hf O Hf O Hf O O O O O O Hf O Hf O O O O O Hf Hf O O O O O O Dy Dy V O O Dy O V O O O O O O O V O Dy O V O O", "tags": "101011110110010110111010100010111101110000100001001010100100000101101100222222211122122112121111122112221122211121212121212121212211221212111211111111111111111111111111", "positions_angstrom": [[4.286, 8.244, 11.052], [9.276, 6.598, 9.0], [1.222, 4.579, 12.74], [2.996, 5.014, 5.282], [8.013, 2.668, 11.097], [8.762, 7.929, 11.95], [0.767, 3.002, 12.692], [10.5, 9.488, 12.885], [1.563, 6.036, 7.014], [8.435, 6.105, 10.251], [1.551, 9.171, 12.725], [9.256, 2.443, 7.567], [2.486, 1.594, 9.007], [4.846, 3.439, 12.09], [8.118, 1.306, 7.456], [8.793, 0.039, 11.035], [2.914, 3.926, 10.275], [5.619, 5.34, 8.554], [3.918, 0.322, 11.548], [3.432, 9.535, 10.683], [9.702, 2.86, 13.062], [3.418, 9.474, 7.537], [4.927, 3.758, 14.853], [8.483, 7.932, 8.481], [3.635, 5.686, 12.242], [4.455, 5.193, 5.985], [5.246, 6.572, 5.623], [1.819, 4.564, 6.35], [5.264, 0.265, 12.438], [4.248, 5.209, 7.643], [1.854, 0.892, 14.689], [1.769, 2.86, 9.814], [2.968, 1.24, 15.879], [1.063, 2.396, 11.216], [0.328, 7.123, 8.946], [8.612, 5.101, 12.456], [8.958, 9.512, 12.352], [5.271, 1.402, 13.614], [0.644, 3.569, 8.854], [4.739, 2.2, 7.7], [10.146, 8.079, 6.572], [4.772, 8.794, 6.961], [8.055, 6.491, 11.763], [6.522, 4.073, 8.034], [7.016, 1.912, 6.422], [3.622, 9.763, 9.139], [6.17, 6.789, 8.081], [6.364, 0.636, 11.315], [5.922, 2.996, 6.943], [5.887, 7.631, 6.708], [7.663, 1.145, 10.524], [8.675, 8.676, 7.056], [2.172, 7.682, 13.194], [8.685, 10.321, 7.104], [1.888, 9.318, 11.155], [0.257, 4.085, 6.247], [2.465, 3.141, 6.871], [1.068, 3.421, 16.907], [2.119, 8.528, 7.39], [7.323, 1.287, 8.871], [10.026, 3.853, 7.7], [3.101, 0.407, 6.804], [5.366, 3.873, 5.683], [4.114, 4.562, 11.162], [0.922, 7.451, 7.452], [8.332, 3.5, 12.469], [7.082, 3.386, 13.54], [9.201, 5.213, 8.101], [5.476, 2.997, 13.518], [5.203, 5.17, 10.102], [3.167, 1.871, 7.552], [7.318, 8.254, 6.218], [9.626, 2.414, 23.188], [8.271, 9.418, 24.648], [3.02, 5.914, 24.658], [8.27, 5.914, 24.65], [9.638, 5.913, 23.181], [6.969, 4.162, 24.287], [9.638, 9.415, 23.179], [0.459, 6.109, 16.946], [4.352, 9.425, 21.091], [8.813, 0.635, 19.074], [1.724, 7.664, 24.288], [6.975, 7.665, 24.279], [5.834, 1.571, 17.354], [8.212, 0.678, 22.698], [5.821, 2.416, 24.716], [5.529, 9.653, 18.595], [5.523, 6.002, 18.662], [2.962, 4.156, 22.707], [3.782, 5.445, 17.566], [1.716, 0.666, 24.295], [1.821, 9.714, 20.678], [7.14, 9.2, 19.827], [3.923, 5.944, 20.834], [6.912, 9.561, 17.13], [0.251, 0.379, 20.208], [0.568, 2.414, 24.718], [5.491, 4.162, 22.903], [4.792, 7.325, 12.711], [8.421, 4.145, 20.475], [4.386, 5.914, 23.186], [0.242, 4.162, 22.905], [5.83, 5.919, 24.708], [2.577, 8.51, 16.465], [3.882, 2.861, 18.604], [2.974, 7.666, 22.704], [5.49, 0.668, 22.903], [4.374, 2.416, 23.195], [9.343, 2.272, 21.061], [7.626, 0.828, 20.611], [9.428, 5.875, 21.098], [5.831, 9.413, 24.709], [4.647, 7.864, 19.002], [5.501, 7.666, 22.892], [4.172, 2.423, 21.166], [6.969, 0.667, 24.287], [5.664, 0.795, 19.795], [4.385, 9.416, 23.187], [2.3, 6.794, 17.346], [3.012, 2.417, 24.676], [8.262, 7.508, 20.57], [8.213, 4.155, 22.699], [3.144, 7.866, 20.546], [0.579, 5.918, 24.712], [9.406, 9.549, 21.116], [3.02, 9.417, 24.66], [6.105, 4.101, 17.993], [0.242, 0.669, 22.904], [2.961, 0.678, 22.709], [2.001, 10.222, 17.153], [1.924, 7.488, 19.088], [1.717, 4.161, 24.294], [8.262, 2.416, 24.667], [1.335, 4.844, 19.074], [0.253, 7.665, 22.895], [0.377, 10.049, 18.32], [8.226, 7.666, 22.694], [3.385, 0.682, 20.5], [8.837, 9.342, 17.98], [0.158, 6.43, 14.308], [0.578, 9.412, 24.711], [2.345, 10.241, 13.66], [5.356, 7.083, 14.643], [6.967, 2.766, 20.078], [6.436, 6.726, 17.184], [3.304, 3.431, 16.413], [6.817, 8.818, 14.95], [1.693, 5.984, 13.695], [8.033, 9.896, 13.591], [0.73, 0.276, 15.657], [2.804, 3.938, 20.462], [9.224, 7.724, 18.921], [5.619, 2.537, 18.628], [8.715, 5.289, 16.23], [7.992, 6.927, 14.524], [2.487, 5.499, 15.064], [7.045, 5.898, 20.096], [6.495, 6.607, 12.106], [5.381, 9.35, 13.244], [3.556, 10.428, 18.515], [9.342, 6.681, 15.547], [9.322, 4.058, 18.705], [6.502, 5.419, 15.477], [1.614, 2.277, 13.872], [0.25, 4.552, 17.844], [9.266, 8.277, 16.274], [1.677, 1.823, 20.176]]}, "structure_after_r2SCAN": {"cell_angstrom": [10.5, 10.5, 30.0], "elements": "O Si O O O O Si O O O Si O O O Si O O Si O Si O Si O O O Si O Si Si O Si Si O O O O Si O O O O O Si O O O O O Si Si Si Si O O O O O O O O Si O O Si Si Si O O Si O Si O Hf O O O Hf Hf Hf O O O Hf Hf O O O Hf Hf O O Hf O O O O Hf O O Hf Hf Hf O O O O O O Hf O Hf O O O O O Hf O Hf Hf O Hf O Hf O O O O O O Hf O Hf O O O O O Hf Hf O O O O O O Dy Dy V O O Dy O V O O O O O O O V O Dy O V O O", "tags": "101011110110010110111010100010111101110000100001001010100100000101101100222222211122122112121111122112221122211121212121212121212211221212111211111111111111111111111111", "positions_angstrom": [[4.271, 8.221, 11.048], [9.276, 6.598, 9.0], [1.217, 4.501, 12.553], [2.996, 5.014, 5.282], [7.874, 2.626, 11.1], [8.715, 7.911, 11.88], [0.661, 2.964, 12.57], [10.481, 9.407, 12.828], [1.563, 6.036, 7.014], [8.371, 6.097, 10.196], [1.545, 9.159, 12.685], [9.256, 2.443, 7.567], [2.486, 1.594, 9.007], [4.814, 3.458, 12.096], [8.118, 1.306, 7.456], [8.809, 0.037, 11.003], [2.88, 3.888, 10.285], [5.619, 5.34, 8.554], [3.922, 0.272, 11.601], [3.438, 9.523, 10.68], [9.619, 2.85, 12.991], [3.418, 9.474, 7.537], [4.895, 3.774, 14.82], [8.483, 7.932, 8.481], [3.522, 5.686, 12.192], [4.455, 5.193, 5.985], [5.246, 6.572, 5.623], [1.819, 4.564, 6.35], [5.286, 0.196, 12.472], [4.248, 5.209, 7.643], [1.624, 0.901, 14.634], [1.744, 2.832, 9.795], [2.796, 1.362, 15.732], [0.97, 2.309, 11.127], [0.328, 7.123, 8.946], [8.562, 5.071, 12.352], [8.936, 9.48, 12.301], [5.308, 1.392, 13.584], [0.644, 3.569, 8.854], [4.739, 2.2, 7.7], [10.146, 8.079, 6.572], [4.772, 8.794, 6.961], [7.995, 6.478, 11.71], [6.522, 4.073, 8.034], [7.016, 1.912, 6.422], [3.622, 9.763, 9.139], [6.17, 6.789, 8.081], [6.361, 0.49, 11.299], [5.922, 2.996, 6.943], [5.887, 7.631, 6.708], [7.625, 1.093, 10.516], [8.675, 8.676, 7.056], [2.291, 7.724, 13.14], [8.685, 10.321, 7.104], [1.883, 9.339, 11.121], [0.257, 4.085, 6.247], [2.465, 3.141, 6.871], [0.73, 3.487, 16.128], [2.119, 8.528, 7.39], [7.323, 1.287, 8.871], [10.026, 3.853, 7.7], [3.101, 0.407, 6.804], [5.366, 3.873, 5.683], [4.08, 4.541, 11.137], [0.922, 7.451, 7.452], [8.248, 3.496, 12.424], [7.045, 3.428, 13.549], [9.201, 5.213, 8.101], [5.449, 2.992, 13.515], [5.163, 5.16, 10.093], [3.167, 1.871, 7.552], [7.318, 8.254, 6.218], [10.033, 2.746, 22.694], [8.678, 9.75, 24.155], [3.428, 6.246, 24.164], [8.678, 6.245, 24.156], [10.046, 6.245, 22.687], [7.376, 4.493, 23.794], [10.046, 9.747, 22.686], [0.664, 6.444, 16.446], [4.759, 9.779, 20.603], [9.193, 0.874, 18.595], [2.131, 7.995, 23.794], [7.383, 7.996, 23.786], [6.512, 2.07, 16.86], [8.62, 1.01, 22.204], [6.228, 2.748, 24.222], [6.046, 9.84, 18.381], [5.856, 6.344, 18.414], [3.37, 4.488, 22.213], [4.23, 5.677, 17.225], [2.123, 0.998, 23.802], [2.25, 10.061, 20.256], [7.367, 9.516, 19.857], [4.382, 6.249, 20.355], [7.387, 9.888, 16.877], [0.628, 0.762, 19.841], [0.976, 2.746, 24.224], [5.899, 4.494, 22.41], [4.781, 7.341, 12.737], [8.756, 4.57, 20.057], [4.794, 6.246, 22.692], [0.65, 4.493, 22.411], [6.238, 6.251, 24.214], [2.845, 8.528, 16.235], [4.306, 3.058, 18.107], [3.382, 7.998, 22.21], [5.898, 1.0, 22.41], [4.781, 2.747, 22.701], [9.777, 2.539, 20.591], [8.029, 1.173, 20.144], [9.903, 6.247, 20.588], [6.239, 9.744, 24.216], [4.903, 8.165, 18.586], [5.908, 7.998, 22.398], [4.529, 2.82, 20.664], [7.376, 0.999, 23.793], [6.077, 1.166, 19.282], [4.793, 9.748, 22.694], [2.552, 6.794, 17.134], [3.419, 2.749, 24.182], [8.824, 7.985, 20.031], [8.62, 4.487, 22.205], [3.483, 8.207, 20.126], [0.986, 6.25, 24.218], [9.883, 9.805, 20.644], [3.427, 9.749, 24.166], [6.532, 4.515, 17.672], [0.65, 1.0, 22.411], [3.368, 1.01, 22.215], [2.479, 10.257, 16.946], [2.149, 7.461, 18.902], [2.125, 4.493, 23.8], [8.67, 2.748, 24.173], [1.845, 4.81, 17.892], [0.66, 7.997, 22.401], [0.887, 10.31, 18.087], [8.633, 7.998, 22.2], [3.812, 1.044, 20.029], [9.546, 9.927, 17.064], [0.235, 6.453, 13.858], [0.986, 9.743, 24.217], [2.23, 10.241, 13.688], [5.43, 6.905, 14.592], [7.378, 3.11, 19.652], [6.776, 7.097, 16.91], [3.166, 3.604, 16.245], [6.952, 8.613, 14.972], [1.867, 5.926, 13.374], [8.01, 9.847, 13.536], [0.553, 0.228, 15.651], [3.148, 4.285, 19.848], [9.496, 8.423, 18.271], [6.086, 2.866, 18.167], [9.164, 5.266, 16.126], [8.068, 6.7, 14.392], [2.518, 5.471, 14.818], [7.532, 6.27, 19.676], [6.436, 6.601, 12.029], [5.371, 9.29, 13.311], [4.029, 10.634, 18.107], [9.604, 6.731, 15.186], [9.76, 4.217, 18.377], [6.624, 5.304, 15.512], [1.448, 2.221, 13.755], [0.191, 4.729, 17.035], [9.47, 8.4, 15.635], [2.097, 2.176, 19.663]]}, "notes_on_the_results": {"known_limit": "Where our DFT code holds a lanthanide's 4f shell in the core, it uses pslibrary's PAW files with an added f projector. That projector was set by agreement with VASP, so a repeat in VASP isn't wholly independent. "}, "run_times": ["melt and quench of 2 cells with the learned potential PET-MAD, 64 runs (168 atoms): 2,543 to 5,725 s each on 4 vCPUs (AMD EPYC, Intel Xeon).", "r²SCAN relaxation in our DFT code, 128 runs (168 atoms): 115 to 1,198 s each on 16 vCPUs (AMD EPYC, Intel Xeon).", "HSE06 single point in our DFT code, 4 runs (168 atoms): 693 to 1,513 s each on 16 vCPUs (AMD EPYC, Intel Xeon)."]}